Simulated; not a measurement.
{"formula": "Y5AgS4", "space_group": "C2/m", "property": "band gap", "method": {"name": "HSE06, without phonons or spin–orbit coupling", "program": "dft", "known_error": "In our tests HSE06 closed several narrow gaps, of up to 0.3 eV, and an optical one of 0.75 eV. A zero can also be false where the real crystal has a lower symmetry."}, "notes": ["The calculation keeps the crystal's symmetry, so it could miss a gap that needs orbitals or charges to order, or atoms to pair."], "structure": {"cell": {"a": 13.263, "b": 3.918, "c": 9.837, "beta": 120.11}, "sites": [["Ag", "2a", 0, 0, 0], ["Y", "2c", 0, 0, 0.5], ["Y", "4i", 0.2016, 0, 0.3055], ["Y", "4i", 0.3932, 0, 0.1066], ["S", "4i", 0.2009, 0, 0.794], ["S", "4i", 0.3999, 0, 0.5957]], "relaxed_in": "r²SCAN", "starting_structure": "a calculated one from the Alexandria database"}, "values": {"band_gap_eV": 0.0}, "ground_state": {"method": "r²SCAN", "program": "dft", "energy_above_hull_meV_per_atom": 35, "band_gap_eV": 0.0, "magnetic_order": "none"}, "run_times": {"this_property": ["HSE06 single point with band energies (10 atoms, 81 k-points, bands at 9 k-points): 24 s on 16 vCPUs (AMD EPYC).", "HSE06 single point (10 atoms, 81 k-points): 16 s on 16 vCPUs (AMD EPYC).", "Together these used 11 vCPU-minutes."]}}